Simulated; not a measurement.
{"formula": "Ni3InAs", "space_group": "Pbcm", "property": "optical response and colour of a metal", "method": {"name": "r²SCAN", "program": "dft", "known_error": "In our tests on 21 metals, its reflectance near 633 nm missed the measured one by 4 percentage points in the median, but by 19 to 28 in copper, TiN and AuAl₂, and in an earlier test by 38 in VN."}, "notes": ["The spectrum is that of independent particles, without local fields or spin–orbit coupling. The free electrons' damping isn't calculated, but taken as 0.1 eV. The transitions between bands are smeared by 0.1 eV, and their lifetimes, which would smooth peaks and dips, are left out.", "A reflectance is a flat surface's at normal incidence, and the colour is that of its mirror reflection in daylight. They and ε are means over polarisations. The film is free-standing and has that mean ε, and the sunlight is AM1.5G. The sphere is far smaller than the wavelength, and a value for a range is a mean over photon energy.", "The lowest plasmon is taken as the first energy at which ε₁ rises through zero with an ε₂ under 2, or under 5 if that zero is sharp. The strongest peak of energy loss can lie far higher. Over 8 eV ε₁ often grazes zero, so the plasmon can be many eV wide, and another zero could have counted. Its energy hasn't been tested against measurement."], "caution": "The crystal's structure or ground state is in some doubt; see the notes after the results.", "structure": {"cell": {"a": 8.269, "b": 6.571, "c": 5.036}, "sites": [["Ni", "4c", 0.1364, 0.25, 0], ["Ni", "4c", 0.655, 0.25, 0], ["Ni", "4d", 0.1062, 0.586, 0.25], ["In", "4d", 0.4013, 0.3975, 0.25], ["As", "4d", 0.153, 0.9435, 0.25]], "relaxed_in": "r²SCAN", "starting_structure": "a calculated one from the Materials Cloud three-dimensional crystals database, as copied in the data set Massive Atomic Diversity"}, "values": {"unscreened_plasma_energy_of_free_electrons_eV": 3.31, "least_unscreened_plasma_energy_over_polarisations_eV": 2.43, "polarisation_of_plasmon_and_onset": "along b", "lowest_plasmon_eV": 16.41, "interband_onset_eV": null, "reflectance_percent": {"450 nm": 43, "550 nm": 48, "633 nm": 54, "650 nm": 55}, "permittivity_at_633_nm": {"ε1": -3.4, "ε2": 15}, "interband_ε2": {"0.5 eV": 82, "0.75 eV": 52, "1 eV": 39, "1.25 eV": 29, "1.5 eV": 21, "2 eV": 15, "3 eV": 11, "5 eV": 9.7}, "plasmonic_quality_−ε1/ε2_at_633_nm": 0.22, "colour_CIELAB": {"L*": 75, "a*": 3, "b*": 6, "C*": 7}, "sunlight_absorbed_by_an_opaque_piece_percent": 42, "daylight_through_a_10_nm_film_percent": 33, "width_of_hyperbolic_range_eV": 0.0, "absorption_of_a_small_sphere_in_water_um2_per_um3": {"400 to 700 nm": 19, "700 to 1350 nm": 5.4}, "mean_interband_ε2_from_800_to_2500_nm": 41}, "ground_state": {"method": "r²SCAN", "program": "dft", "energy_above_hull_meV_per_atom": 24, "magnetic_order": "none"}, "notes_on_the_results": {"notes": ["The free electrons' plasma energy is 3.31 eV (2.4 along a, 4.0 along b and 3.4 along c). The plasmon is given for light polarised along b, where the crystal conducts best. That polarisation's ε₁ first rises through zero at 2.88 eV, but with an ε₂ of 11 that is too damped to count as a plasmon. The lowest zero that is sharp, or has little loss, is the plasmon at 16.41 eV.", "For light polarised along b, the ε₂ of the transitions between bands is already over 1 at 0.3 eV, the lowest energy that is looked at, so no onset is given. A clear window, in which it stays under 1 just above the plasmon, is looked for only where the plasmon lies under 5 eV.", "At 633 nm, depending on the polarisation, it reflects 56% along a, 55% along b and 51% along c, a contrast of 5 points.", "The absorption of a small sphere of it in water has no strong, clear peak between 0.5 and 5 eV, but rises to 51 μm² per μm³ by 5 eV. The sphere's plasmon needs ε₁ near −3.5 and a small ε₂.", "From 3.74 eV to 4.60 eV, ε₁ is negative for one polarisation and positive for another, and that is the widest of several such stretches. But to count as hyperbolic it has to be larger in size than ε₂ in both, and no such range is 0.05 eV wide. Within that stretch it comes nearest at 4.07 eV, where ε is 0.60 + 13i along a, −0.86 + 10i along b and 0.99 + 12i along c.", "The remaining notes are on the crystal's structure and ground state.", "Another structure of this formula, one from OQMD in space group P2_1/m, lies 6 meV per atom below the crystal."]}, "run_times": {"this_property": ["r²SCAN single point with independent-particle optics (20 atoms, 224 k-points, 145 empty bands): 58 min on 16 vCPUs (AMD EPYC)."]}}